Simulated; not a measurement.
{"formula": "NdVO4", "space_group": "I4_1/amd", "property": "the band gap in LAK, TASK, mTASK or HLE17, semilocal stand-ins for a hybrid", "method": {"name": "a meta-GGA made for gaps, starting from the crystal as relaxed in r²SCAN", "program": "VASP 6.6.1", "settings": {"functional": "mTASK"}, "run_in": "mTASK", "in_general": "Each meta-GGA is self-consistent on the ground state's structure and magnetic order, without spin–orbit coupling. In our tests against measured gaps, mean errors for s–p semiconductors and wide-gap insulators were: TASK +0.1 and −0.5 eV, mTASK +0.4 and +0.5, LAK −0.2 and −2.4, HLE17 −0.3 and −1.7, and r²SCAN −0.6 and −2.5. All were low for oxides with empty d shells, and TASK averaged −0.7 in oxides and fluorides. VASP gives the levels, and our own scripts find the band edges. Any check in GPAW calls Libxc through a wrapper of our own for LAK and HLE17, and makes some of its PAW files afresh.", "caveats": ["Our PAW files hold the 4f electrons of Nd in the core, as those of a trivalent ion, so its 4f moments and levels are left out unless a method treats that shell by name."]}, "values": {"band_gap_in_mTASK_in_eV": 4.21, "excess_of_the_least_direct_gap_over_the_band_gap_in_mTASK_in_eV": 0.02}, "structure": {"origin_choice": 2, "cell": {"a": 7.362, "c": 6.437}, "sites": [["Nd", "4a", 0, 0.75, 0.125], ["V", "4b", 0, 0.25, 0.375], ["O", "16h", 0, 0.0708, 0.2062]], "relaxed_in": "r²SCAN", "starting_structure": "a measured one from the Crystallography Open Database"}, "notes_on_the_results": {"notes": ["Band gap in mTASK, by VASP, on the structure that r²SCAN gave: 4.21 eV, indirect, from the zone-boundary point k = (0.5, 0, 0.5) to Γ. The least direct gap is 4.23 eV, at Γ. Here k is in the reciprocal axes of the conventional cell.", "Band gap in r²SCAN itself, by our DFT code in the ground state: 3.38 eV, direct, at Γ."]}, "run_times": {"this_calculation": ["VASP, mTASK ground state and band-edge search (12 atoms, 45 k-points): 4.3 min on 16 vCPUs (Intel Xeon)."]}}